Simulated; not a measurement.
{"formula": "Ba3Ti3O8", "space_group": "P-1", "property": "electric field gradients and quadrupole couplings", "method": {"name": "r²SCAN+U (U = 1.4 eV on Ti)", "program": "dft", "known_error": "In our tests on 74 crystals, none a known magnet or with a U, 83 quadrupole couplings lay typically 10% from the measured ones, but small ones can be far off, and in four salts with nearly degenerate d orbitals Fe's Mössbauer splittings were mostly 1.6 to 3 times too large."}, "notes": ["The gradients are for atoms at rest. Vzz is the tensor's principal value of largest size. A coupling is the size of eQVzz/h, for the isotope's tabulated quadrupole moment Q (Stone, IAEA, INDC(NDS)-0833, 2021). A site's number counts its element's sites in the structure's order.", "The gradients are those of the magnetic state, whose order, uneven filling of the orbitals or slight distortion can give a site a gradient or an asymmetry that the structure's symmetry forbids. Where it makes a site's atoms differ, the largest is given. An NQR line leaves out the hyperfine field of that order, which would split it.", "The remaining notes are on the crystal's structure and ground state.", "r²SCAN+U can choose the wrong magnetic order, or give one to a crystal that really has none.", "A U can give moments to a compound with one d electron that really has none, as it does the metal SrVO₃, and VO₂, whose ions really pair.", "With a U, an order of the d orbitals can distort a crystal far more than it really does."], "caution": "Some of these results are doubtful; see the notes after them.", "structure": {"cell": {"a": 5.642, "b": 5.744, "c": 6.998, "alpha": 87.88, "beta": 89.24, "gamma": 61.1}, "sites": [["Ba", "1a", 0, 0, 0], ["Ba", "2i", 0.3364, 0.3288, 0.6694], ["Ti", "1b", 0, 0, 0.5], ["Ti", "2i", 0.3194, 0.3631, 0.1847], ["O", "1c", 0, 0.5, 0], ["O", "1e", 0.5, 0.5, 0], ["O", "2i", 0.1682, 0.6586, 0.335], ["O", "2i", 0.1685, 0.161, 0.3252], ["O", "2i", 0.3476, 0.8353, 0.6795]], "relaxed_in": "r²SCAN+U (U = 1.4 eV on Ti)", "starting_structure": "a calculated one from the Materials Project"}, "values": {"sites": {"Ba1": {"Vzz_1e21_V_per_m2": 12.7, "asymmetry": 0.65, "isotope": "137Ba", "quadrupole_coupling_size_MHz": 72.4, "highest_NQR_line_MHz": 38.7}, "Ba2": {"Vzz_1e21_V_per_m2": 6.38, "asymmetry": 0.46, "isotope": "137Ba", "quadrupole_coupling_size_MHz": 36.4, "highest_NQR_line_MHz": 18.8}, "Ti1": {"Vzz_1e21_V_per_m2": 2.81, "asymmetry": 0.15, "Vzz_axis": "towards a neighbouring O", "isotope": "49Ti", "quadrupole_coupling_size_MHz": 16.8, "highest_NQR_line_MHz": 3.59}, "Ti2": {"Vzz_1e21_V_per_m2": 4.53, "asymmetry": 0.56, "Vzz_axis": "towards a neighbouring O", "isotope": "49Ti", "quadrupole_coupling_size_MHz": 27.1, "highest_NQR_line_MHz": 5.61}, "O1": {"Vzz_1e21_V_per_m2": -3.26, "asymmetry": 0.97, "isotope": "17O", "quadrupole_coupling_size_MHz": 2.02, "highest_NQR_line_MHz": 0.536}, "O2": {"Vzz_1e21_V_per_m2": -3.61, "asymmetry": 0.73, "isotope": "17O", "quadrupole_coupling_size_MHz": 2.23, "highest_NQR_line_MHz": 0.618}, "O3": {"Vzz_1e21_V_per_m2": 2.52, "asymmetry": 0.25, "isotope": "17O", "quadrupole_coupling_size_MHz": 1.56, "highest_NQR_line_MHz": 0.462}, "O4": {"Vzz_1e21_V_per_m2": -2.34, "asymmetry": 0.75, "isotope": "17O", "quadrupole_coupling_size_MHz": 1.45, "highest_NQR_line_MHz": 0.399}, "O5": {"Vzz_1e21_V_per_m2": 2.52, "asymmetry": 0.88, "isotope": "17O", "quadrupole_coupling_size_MHz": 1.56, "highest_NQR_line_MHz": 0.42}}}, "ground_state": {"method": "r²SCAN+U", "program": "dft", "energy_above_hull_meV_per_atom": 23, "magnetic_order": "antiferromagnetic"}, "notes_on_the_results": {"notes": ["Where the asymmetry is near 1, Vzz's sign and axis say little.", "The remaining notes are on the crystal's structure and ground state.", "The crystal's relaxation began in space group C2/m with 14 atoms in the primitive cell, and didn't keep that symmetry.", "The lowest calculated mixture of competing phases rests on the fitted energy of Ti, with which that metal's compounds are usually off by 0.1 eV for each of its atoms, and seldom by over 0.3. Alloys and other metal-rich compounds of Ti are left out in r²SCAN+U, and one of them might lower the mixture.", "The electrons with a U may settle in several states, and this is the lowest that a search found in this cell."]}, "run_times": {"this_property": ["r²SCAN+U single point with electric field gradients (28 atoms, 240 k-points, spin-polarised): 2.9 min on 16 vCPUs (AMD EPYC)."]}}